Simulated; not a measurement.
{"formula": "Ti5RuPd4", "space_group": "P4/mmm", "property": "magnetic ground state among collinear orders", "method": {"name": "r²SCAN", "program": "dft", "known_error": "On metals with no moment on V to Ni or in an f shell in our tests, it told rightly whether a magnet has a net moment or is an antiferromagnet in 4 of 7, gave moments to 7 of 18 that have no magnetic order, and made weak magnets' moments several times too large. Its competing phases and elements may have used any of our builds. Put on one zero, their energies agreed within 0.13 meV per atom in nine of ten, but about one magnetic run in fifty ended in another state."}, "notes": ["The moments are spins alone, and a site's is that within a sphere whose radius is about 0.4 of its atom's shortest bond.", "A label such as Ti1 counts that element's sites, in the structure's order.", "The polarisation is averaged over about 0.1 eV.", "r²SCAN can give a metal moments that are too large, or that the real one lacks, and can choose the wrong order."], "caution": "Some of these results are doubtful; see the notes after them.", "values": {"magnetic_order": "ferrimagnetic", "kind_of_order_is_decided_in_this_method": false, "net_moment_μB_per_formula_unit": 0.89, "magnetisation_T": 0.067, "site_moments_μB": {"Ti1": 0.68, "Ti2": [0.8, -0.8], "Pd1": [0.06, 0.0], "Pd2": [0.04, -0.04]}, "spin_polarisation_at_fermi_level_percent": 14, "list_of_orders": [{"order": "spins opposed in none of the Ti1–Ti1 pairs at 2.95 Å, all of the Ti1–Ti2 pairs at 3.66 Å and none of the Ti2–Ti2 pairs at 10.43 Å", "energy_meV_per_magnetic_atom": -6.4}, {"order": "spins opposed in none of the Ti1–Ti1 pairs at 2.95 Å, all of the Ti1–Ti2 pairs at 3.66 Å and all of the Ti2–Ti2 pairs at 10.43 Å", "energy_meV_per_magnetic_atom": -6.3}, {"order": "the ground state's order (spins opposed in none of the Ti1–Ti1 pairs at 2.95 Å, half of the Ti1–Ti2 pairs at 3.66 Å and all of the Ti2–Ti2 pairs at 10.43 Å)", "energy_meV_per_magnetic_atom": -6.3}, {"order": "parallel spins", "energy_meV_per_magnetic_atom": 0}]}, "structure": {"cell": {"a": 2.968, "c": 17.553}, "sites": [["Ti", "1a", 0, 0, 0], ["Ti", "2g", 0, 0, 0.2061], ["Ti", "2g", 0, 0, 0.4113], ["Ru", "1d", 0.5, 0.5, 0.5], ["Pd", "2h", 0.5, 0.5, 0.1009], ["Pd", "2h", 0.5, 0.5, 0.3131]], "relaxed_in": "r²SCAN", "starting_structure": "a calculated one from the Alexandria database"}, "ground_state": {"method": "r²SCAN", "program": "dft", "energy_above_hull_meV_per_atom": 45}, "notes_on_the_results": {"notes": ["By their coarse meshes of k-points, the list's energies can be several meV off.", "The magnetic order is undecided, since the lowest states are too close to rank with confidence. One of them has opposed spins and no net moment, and the values are for another. Spins are parallel out to 2.97 Å, and opposed in half of the Ti1–Ti2 pairs at 3.62 Å and in none of the Ti1–Ti1 pairs at 4.20 Å.", "This is the lowest state found from 15 collinear starts. The list's distances and energies, per magnetic atom, are from rougher runs with fewer k-points, on the structure relaxed from parallel spins. With the two compared states relaxed and with the full k-points, this state lies 8.5 meV per magnetic atom below parallel spins. The order that is lowest in the list ends 1.8 meV per magnetic atom above this one. The list leaves out further states, from −0.6 up. The atoms that count as magnetic here are 3/5 of the Ti."]}}